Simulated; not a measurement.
{"formula": "Ti4CoNiAs2", "space_group": "Pm", "property": "plasma frequency and Fermi velocity", "method": {"name": "r²SCAN", "program": "The DFT code and BoltzTraP2 26.3.1", "known_error": "In our tests on 28 metals, its plasma frequencies missed the measured ones by 13% in the median and were mostly too high, most of all in the magnets Fe and FeSn, at 1.7 and 2.6 times the measured."}, "notes": ["BoltzTraP2 interpolated the bands from 1859 irreducible k-points. The sums over the Fermi surface are at 300 K, without spin–orbit coupling. The plasma frequency is Drude's, unscreened. All electrons are taken to have one mean free path λ, which isn't calculated. Correlations that make electrons heavier are left out.", "These are the figures of the magnetic order that is given, and can change much with that order.", "The remaining notes are on the crystal's structure and ground state.", "r²SCAN puts the magnetic metals Cr, Fe and Co too low in energy beside many of their compounds, so one that has been made can seem unstable, most of all where that element is among its competing phases."], "caution": "The crystal's structure or ground state is in some doubt; see the notes after the results.", "structure": {"cell": {"a": 5.007, "b": 3.547, "c": 7.079, "beta": 109.48}, "sites": [["Ti", "1a", 0, 0, 0], ["Ti", "1a", 0.4586, 0, 0.4875], ["Ti", "1b", 0.0682, 0.5, 0.653], ["Ti", "1b", 0.5263, 0.5, 0.1262], ["Co", "1a", 0.3857, 0, 0.87], ["Ni", "1b", 0.1318, 0.5, 0.2715], ["As", "1a", 0.8878, 0, 0.3601], ["As", "1b", 0.6358, 0.5, 0.7754]], "relaxed_in": "r²SCAN", "starting_structure": "a calculated one from the Open Quantum Materials Database"}, "values": {"plasma_frequency_eV": 2.36, "rms_fermi_velocity_1e5_m_per_s": 2.32, "resistivity_times_mean_free_path_1e-16_ohm_m2": 22.5, "lowest_plasma_frequency_eV": 2.02, "highest_plasma_frequency_eV": 2.6, "resistivity_times_mean_free_path_along_best_axis_1e-16_ohm_m2": 18.8, "resistivity_times_mean_free_path_along_worst_axis_1e-16_ohm_m2": 31.2}, "ground_state": {"method": "r²SCAN", "program": "dft", "energy_above_hull_meV_per_atom": 89, "magnetic_order": "antiferromagnetic", "kind_of_order_is_decided_in_this_method": false}, "notes_on_the_results": {"notes": ["The plasma frequency is 2.60 eV at 2° from the normal to the bc plane, 2.42 along b and 2.02 at 2° from c, with a root mean square of 2.36. On their own k-mesh, these sums have 0.59 states per eV and atom at the Fermi level.", "The resistivity times λ is 18.8 × 10⁻¹⁶ Ω m² at 4° from the normal to the bc plane, 20.9 along b and 31.2 at 4° from c, with a harmonic mean of 22.5.", "The remaining notes are on the crystal's structure and ground state.", "The magnetic order is undecided, since the lowest states are too close to rank with confidence. DFT often gives a metal weak moments that the real one lacks, so this one's may not be real."]}, "run_times": {"this_property": ["r²SCAN single point with band energies, 11 runs (16 atoms, 384 k-points, spin-polarised): from 92 s (bands at 114 k-points) to 7.5 min (bands at 465 k-points) on 16 vCPUs, summing to 39 min.", "BoltzTraP2, band interpolation and Boltzmann transport, 4 runs (16 atoms, 18 bands): from 5 s (270 irreducible k-points) to 24 s (1,859 irreducible k-points) on 4 vCPUs (AMD EPYC), summing to 43 s.", "Together these used 10 vCPU-hours."]}}